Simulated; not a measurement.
{"formula": "Rb3MnF7", "space_group": "P4/mbm", "property": "magnetic ground state among collinear orders", "method": {"name": "r²SCAN+U (U = 1.7 eV on Mn)", "program": "dft", "known_error": "On oxides and halides with a U in our tests, it told rightly whether a magnet has a net moment or is an antiferromagnet in 158 of 184, missed measured ordered moments by 0.3 μB on average, and gave an order to 10 of 11 that really have none. Its competing phases and elements may have used one too. Put on one zero, their energies agreed within 0.13 meV per atom in nine of ten, but about one magnetic run in fifty ended in another state."}, "notes": ["The moments are spins alone, and a site's is that within a sphere whose radius is about 0.4 of its atom's shortest bond.", "In our tests on five chlorides and bromides, the gap in r²SCAN with a U was up to 1.5 eV too narrow. We have tested no fluoride, whose gap may be several eV too narrow."], "caution": "Some of these results are doubtful; see the notes after them.", "structure": {"cell": {"a": 7.989, "c": 5.881}, "sites": [["Rb", "2a", 0, 0, 0], ["Rb", "4h", 0.1897, 0.6897, 0.5], ["Mn", "2d", 0, 0.5, 0], ["F", "2b", 0, 0, 0.5], ["F", "4g", 0.1601, 0.6601, 0], ["F", "8k", 0.3881, 0.8881, 0.2207]], "relaxed_in": "r²SCAN+U (U = 1.7 eV on Mn)", "starting_structure": "a measured one from the Crystallography Open Database"}, "values": {"magnetic_order": "ferromagnetic", "kind_of_order_is_decided_in_this_method": false, "net_moment_μB_per_formula_unit": 3.0, "magnetisation_T": 0.19, "site_moments_μB": {"Mn": 2.5}, "list_of_orders": [{"order": "spins opposed in none of the Mn–Mn pairs at 5.65 Å and all at 5.88 Å", "energy_meV_per_magnetic_atom": -0.1}, {"order": "parallel spins", "energy_meV_per_magnetic_atom": 0}, {"order": "spins opposed in half of the Mn–Mn pairs at 5.65 Å and all at 5.88 Å", "energy_meV_per_magnetic_atom": 0.3}, {"order": "spins opposed in half of the Mn–Mn pairs at 5.65 Å and none at 5.88 Å", "energy_meV_per_magnetic_atom": 0.4}, {"order": "spins opposed in all of the Mn–Mn pairs at 5.65 Å and all at 5.88 Å", "energy_meV_per_magnetic_atom": 0.6}]}, "ground_state": {"method": "r²SCAN+U", "program": "dft", "energy_above_hull_meV_per_atom": 0}, "notes_on_the_results": {"notes": ["By their coarse meshes of k-points, the list's energies can be several meV off.", "The lowest orders that were compared lie within 1 meV per magnetic atom of each other, so in this method the crystal would order only below about 10 K, if at all, unless other pairs of spins couple more strongly.", "The magnetic order is undecided, since the lowest states are too close to rank with confidence. One of them has opposed spins and no net moment, and the values are for another.", "No state is clearly lower than this one, of those found from seven collinear starts. The list's distances and energies, per Mn, are from rougher runs with fewer k-points, on the structure relaxed from parallel spins. With the full k-points, and relaxed only where that promised a gain, the best other state lies 0.1 meV per Mn lower. That is so slight that parallel spins are shown by convention. The list leaves out further states, from +0.8 up."]}}